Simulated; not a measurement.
{"formula": "SrMg2GaGe", "space_group": "I4mm", "property": "optical response and colour of a metal", "method": {"name": "r²SCAN", "program": "dft", "known_error": "In our tests on 21 metals, its reflectance near 633 nm missed the measured one by 4 percentage points in the median, but by 19 to 28 in copper, TiN and AuAl₂, and in an earlier test by 38 in VN."}, "notes": ["The spectrum is that of independent particles, without local fields or spin–orbit coupling. The free electrons' damping isn't calculated, but taken as 0.1 eV. The transitions between bands are smeared by 0.1 eV, and their lifetimes, which would smooth peaks and dips, are left out.", "A reflectance is a flat surface's at normal incidence, and the colour is that of its mirror reflection in daylight. They and ε are means over polarisations. The film is free-standing and has that mean ε, and the sunlight is AM1.5G. The sphere is far smaller than the wavelength, and a value for a range is a mean over photon energy. The dip is the lowest clear local minimum from 390 to 750 nm, and its place is only rough.", "The lowest plasmon is taken as the first energy at which ε₁ rises through zero with an ε₂ under 2, or under 5 if that zero is sharp. The strongest peak of energy loss can lie far higher. Over 8 eV ε₁ often grazes zero, so the plasmon can be many eV wide, and another zero could have counted. Its energy hasn't been tested against measurement."], "structure": {"cell": {"a": 4.494, "c": 11.655}, "sites": [["Sr", "2a", 0, 0, 0], ["Mg", "4b", 0, 0.5, 0.2467], ["Ga", "2a", 0, 0, 0.3888], ["Ge", "2a", 0, 0, 0.6056]], "relaxed_in": "r²SCAN", "starting_structure": "a calculated one from the Open Quantum Materials Database"}, "values": {"unscreened_plasma_energy_of_free_electrons_eV": 4.1, "least_unscreened_plasma_energy_over_polarisations_eV": 3.0, "polarisation_of_plasmon_and_onset": "across c", "lowest_plasmon_eV": 12.48, "interband_onset_eV": null, "reflectance_percent": {"450 nm": 45, "550 nm": 54, "633 nm": 54, "650 nm": 54}, "permittivity_at_633_nm": {"ε1": -1.6, "ε2": 21}, "dip_in_reflectance": {"wavelength_nm": 400, "reflectance_percent": 43}, "interband_ε2": {"0.5 eV": 9.7, "0.75 eV": 4.7, "1 eV": 8.0, "1.25 eV": 17, "1.5 eV": 25, "2 eV": 20, "3 eV": 12, "5 eV": 5.4}, "plasmonic_quality_−ε1/ε2_at_633_nm": 0.08, "colour_CIELAB": {"L*": 78, "a*": 0, "b*": 8, "C*": 8}, "sunlight_absorbed_by_an_opaque_piece_percent": 48, "daylight_through_a_10_nm_film_percent": 27, "width_of_hyperbolic_range_eV": 0.37, "absorption_of_a_small_sphere_in_water_um2_per_um3": {"400 to 700 nm": 17, "700 to 1350 nm": 6.9}, "mean_interband_ε2_from_800_to_2500_nm": 12}, "ground_state": {"method": "r²SCAN", "program": "dft", "energy_above_hull_meV_per_atom": 0, "magnetic_order": "none"}, "notes_on_the_results": {"notes": ["The free electrons' plasma energy is 4.10 eV (4.6 across c and 3.0 along c). The plasmon is given for light polarised across c, where the crystal conducts best. That polarisation's ε₁ first rises through zero at 1.12 eV, but with an ε₂ of 5.5 that is too damped to count as a plasmon. The lowest zero that is sharp, or has little loss, is the plasmon at 12.48 eV.", "Up to 8 eV, the mean ε₂ of the transitions between bands has a local peak of 27 at 1.7 eV. For light polarised across c, the ε₂ of the transitions between bands is already over 1 at 0.3 eV, the lowest energy that is looked at, so no onset is given. A clear window, in which it stays under 1 just above the plasmon, is looked for only where the plasmon lies under 5 eV.", "At 633 nm, by axis, ε is 5.2 + 17i across c and −15 + 29i along c. Depending on the polarisation, it reflects 46% across c and 70% along c, a contrast of 24 points.", "Between 0.5 and 5 eV, a small sphere of it in water absorbs with its most prominent peak at 1.05 eV, where its cross-section for each volume is 14 μm² per μm³ and ε is −3.0 + 5.4i for the polarisation that absorbs most. By 5 eV that cross-section has risen further, to 97. The sphere's plasmon needs ε₁ near −3.5 and a small ε₂.", "From 0.62 eV to 0.99 eV the crystal is hyperbolic: ε₁ is negative for one polarisation and positive for another, and in both larger in size than ε₂. The loss matters least at 0.80 eV, where ε is −19 + 7.4i across c and 24 + 9.0i along c. Its lower end is set by the positive ε₁, and just beyond it ε is 9.6 + 11i along c. Its upper end is set by the negative ε₁, and just beyond it ε is −5.4 + 5.5i across c."]}, "run_times": {"this_property": ["r²SCAN single point with independent-particle optics (5 atoms, 512 k-points, 39 empty bands, k·p interpolation between the k-points): 2.8 min on 4 vCPUs (AMD EPYC)."]}}